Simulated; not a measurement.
{"material": "amorphous Zr₀.₈Si₀.₂O₂ on 4H-SiC", "family": "amorphous insulators on GaN and silicon carbide", "design": {"channel": "4H-SiC", "host": "Zr", "guest": "Si", "share": 0.2, "nitrogen": 0}, "what": "one cell of amorphous Zr₀.₈Si₀.₂O₂", "formula": "Zr28O70Si7", "method": "Quenched from the melt with the learned potential PET-MAD, which also gave the vibrations, and relaxed with its cell in r²SCAN (our DFT code). The gap with vibrations is from one snapshot, so its difference from the gap at rest is noisy. A gap is at Γ. It passes over one filled level for every 20 anions, and up to as many empty ones that are spread over fewer than ten atoms. The optical permittivity is from r²SCAN in VASP.", "check_against_measurements": {"summary": "Barriers for holes were compared with 18 photoemission values from three groups, mostly of simple oxides on GaN. A change of insulator within one group's values was 0.63 eV off, against 1.03 eV for predicting no change, but among the metal oxides alone it was hardly better than predicting no change. Barriers for electrons failed the same check (1.6 eV off, no better than no change), and oxynitrides, the interface's own dipole and the other properties are unchecked.", "properties": {"barrier for holes": {"bar": "missed, with an error in a change of 0.63 eV, where 0.5 was allowed and predicting no change gives 1.03", "least_change_taken_as_resolved": "0.65 eV"}}, "failed": {"barrier for electrons": "an error in a change of 1.63 eV, against a bar of 0.50 and 1.60 for predicting no change"}}, "known_limit": "Against 12 measured cases on GaN and SiC, ten of this method's conduction edges were within about 0.8 eV, as often high as low. MgO's was about 3 eV too low, and that of an oxide of Al and Ti 1.5 eV too high. So a change in the barrier for electrons between insulators was no better than predicting none.", "caveats": ["By our own rule, a cell is partly crystallised if its cations' strongest Bragg peak is over half a perfect crystal's. Glassy ones have 0.15 to 0.4 of it, and some lie between.", "The hybrid's gaps of these glasses can miss those of real films by about 2 eV either way. Silica's is 9.9 eV against a measured 8.9 (Afanas'ev and Stesmans, 2000), and MgO's barriers on GaN are 2.3 eV for holes and 0.1 for electrons, against a measured 1.2 and 2.8 (Supardan and colleagues, 2019)."], "quench_ps": 14.4, "partly_crystallised": false, "density_g_cm3": 4.643, "optical_permittivity_zz": 4.001, "gap_ev": {"r2scan": 4.625, "hse06": 5.727, "dielectric_dependent_pbe0": 6.497, "dielectric_dependent_pbe0_with_vibrations": 6.178}, "cations": {"Si": {"anions_around": 4.0, "median_bond_angstrom": 1.632}, "Zr": {"anions_around": 6.357, "median_bond_angstrom": 2.125}}, "largest_force_left_ev_angstrom": 0.031, "structure_from_learned_potential": {"lattice_angstrom": [[11.109, 0.0, 0.0], [0.0, 11.109, 0.0], [0.0, 0.0, 11.109]], "sites_fractional": [["O", 0.3558, 0.3725, 0.6741], ["O", 0.5392, 0.5408, 0.7994], ["O", 0.8071, 0.3903, 0.3818], ["O", 0.2542, 0.1627, 0.6506], ["O", 0.3714, 0.4299, 0.9507], ["O", 0.8787, 0.4383, 0.7219], ["Zr", 0.138, 0.9337, 0.1459], ["Zr", 0.6469, 0.9676, 0.0573], ["Zr", 0.324, 0.8927, 0.3789], ["Zr", 0.2429, 0.2893, 0.8142], ["Zr", 0.5986, 0.9762, 0.6497], ["Si", 0.6775, 0.7419, 0.8378], ["Zr", 0.5654, 0.2296, 0.7998], ["O", 0.3904, 0.6349, 0.6236], ["O", 0.2564, 0.5125, 0.4244], ["O", 0.2373, 0.5068, 0.1497], ["Zr", 0.3412, 0.5918, 0.2704], ["O", 0.2114, 0.1082, 0.0875], ["O", 0.8408, 0.5893, 0.5419], ["Zr", 0.6348, 0.4362, 0.3103], ["O", 0.6143, 0.7958, 0.537], ["O", 0.9924, 0.0442, 0.1361], ["Zr", 0.7511, 0.2483, 0.0462], ["Si", 0.281, 0.4006, 0.0643], ["O", 0.7788, 0.696, 0.7435], ["O", 0.6352, 0.3474, 0.9351], ["O", 0.8814, 0.2671, 0.1687], ["O", 0.8977, 0.2864, 0.9371], ["O", 0.2006, 0.0031, 0.3008], ["O", 0.5703, 0.8141, 0.1253], ["Zr", 0.3718, 0.7696, 0.7253], ["Zr", 0.8724, 0.0629, 0.5479], ["O", 0.4922, 0.1422, 0.6444], ["Zr", 0.9697, 0.5953, 0.696], ["O", 0.3465, 0.2912, 0.1386], ["O", 0.2008, 0.8379, 0.4984], ["O", 0.0501, 0.4238, 0.4375], ["O", 0.3257, 0.7179, 0.8902], ["Zr", 0.4905, 0.4854, 0.6398], ["O", 0.4192, 0.0852, 0.2302], ["O", 0.6642, 0.6556, 0.9573], ["O", 0.3707, 0.0593, 0.4593], ["O", 0.1018, 0.5962, 0.5745], ["Zr", 0.541, 0.5069, 0.9758], ["O", 0.0852, 0.7358, 0.0897], ["O", 0.6915, 0.0363, 0.2317], ["O", 0.6696, 0.0683, 0.5068], ["Si", 0.5585, 0.773, 0.401], ["O", 0.8841, 0.641, 0.1954], ["O", 0.5213, 0.9093, 0.3616], ["Si", 0.1003, 0.8615, 0.6039], ["O", 0.0089, 0.8434, 0.2649], ["O", 0.1163, 0.3567, 0.696], ["Zr", 0.7998, 0.7659, 0.5542], ["O", 0.8993, 0.1146, 0.371], ["O", 0.4649, 0.4805, 0.2953], ["O", 0.5561, 0.7982, 0.7717], ["O", 0.7211, 0.8664, 0.9068], ["O", 0.8809, 0.1174, 0.7333], ["O", 0.0911, 0.6366, 0.3194], ["Zr", 0.9614, 0.2753, 0.7598], ["O", 0.5854, 0.1505, 0.0425], ["O", 0.9781, 0.7768, 0.6215], ["O", 0.4224, 0.7183, 0.3972], ["O", 0.4005, 0.9434, 0.6525], ["O", 0.6368, 0.342, 0.678], ["Zr", 0.1282, 0.7712, 0.9039], ["Zr", 0.2168, 0.3327, 0.5248], ["Zr", 0.8678, 0.9664, 0.2606], ["Zr", 0.0426, 0.2133, 0.0536], ["O", 0.1682, 0.3467, 0.9856], ["O", 0.7992, 0.0761, 0.9931], ["Si", 0.1162, 0.5538, 0.4374], ["Zr", 0.3961, 0.7942, 0.0518], ["O", 0.4449, 0.6212, 0.0952], ["Zr", 0.3974, 0.1238, 0.0483], ["O", 0.656, 0.6921, 0.3272], ["Zr", 0.5662, 0.1004, 0.3459], ["O", 0.1252, 0.2097, 0.43], ["O", 0.3442, 0.2853, 0.4117], ["O", 0.0947, 0.1845, 0.8601], ["Si", 0.0116, 0.7045, 0.2136], ["O", 0.301, 0.8004, 0.2133], ["O", 0.6488, 0.0728, 0.7963], ["Zr", 0.9622, 0.2846, 0.3461], ["O", 0.9978, 0.8936, 0.8889], ["O", 0.0359, 0.991, 0.5866], ["O", 0.6118, 0.263, 0.2879], ["O", 0.4658, 0.9592, 0.9937], ["O", 0.8911, 0.2577, 0.562], ["O", 0.054, 0.6203, 0.8467], ["Zr", 0.7123, 0.6895, 0.1475], ["O", 0.6665, 0.4989, 0.1377], ["O", 0.3943, 0.1957, 0.8735], ["O", 0.1833, 0.8294, 0.7254], ["Zr", 0.8521, 0.9794, 0.8447], ["Zr", 0.2547, 0.1868, 0.2898], ["Si", 0.3645, 0.0831, 0.6043], ["O", 0.7816, 0.9246, 0.6652], ["O", 0.1032, 0.2779, 0.216], ["O", 0.7937, 0.8559, 0.1335], ["O", 0.6124, 0.4813, 0.496], ["O", 0.2374, 0.8912, 0.002], ["O", 0.8396, 0.8953, 0.4324], ["Zr", 0.7768, 0.412, 0.5634]]}, "structure_after_r2scan": {"lattice_angstrom": [[11.082, 0.056, 0.171], [0.056, 11.559, 0.072], [0.171, 0.072, 10.812]], "sites_fractional": [["O", 0.3418, 0.3686, 0.6737], ["O", 0.549, 0.5304, 0.8035], ["O", 0.8017, 0.3895, 0.3797], ["O", 0.2536, 0.1249, 0.6937], ["O", 0.3935, 0.4314, 0.9821], ["O", 0.8777, 0.4375, 0.7217], ["Zr", 0.1476, 0.9399, 0.1331], ["Zr", 0.645, 0.9664, 0.0505], ["Zr", 0.3265, 0.9058, 0.3705], ["Zr", 0.2352, 0.2624, 0.8088], ["Zr", 0.6018, 0.9787, 0.647], ["Si", 0.6767, 0.7447, 0.8424], ["Zr", 0.5739, 0.2194, 0.8171], ["O", 0.4016, 0.6221, 0.6218], ["O", 0.2502, 0.5262, 0.4239], ["O", 0.2394, 0.4951, 0.1644], ["Zr", 0.3454, 0.5989, 0.2627], ["O", 0.2165, 0.1024, 0.0678], ["O", 0.8265, 0.5901, 0.539], ["Zr", 0.6314, 0.4294, 0.3094], ["O", 0.6078, 0.8052, 0.5488], ["O", 0.998, 0.0465, 0.1256], ["Zr", 0.7471, 0.235, 0.0611], ["Si", 0.285, 0.3917, 0.0768], ["O", 0.7755, 0.7028, 0.7379], ["O", 0.6421, 0.3451, 0.9534], ["O", 0.8843, 0.2612, 0.1763], ["O", 0.8881, 0.2808, 0.9413], ["O", 0.2, 0.0106, 0.2954], ["O", 0.5693, 0.8169, 0.1204], ["Zr", 0.3754, 0.7605, 0.7127], ["Zr", 0.8777, 0.0572, 0.5441], ["O", 0.4893, 0.1315, 0.6527], ["Zr", 0.9481, 0.5992, 0.7006], ["O", 0.3408, 0.2805, 0.154], ["O", 0.2005, 0.833, 0.4803], ["O", 0.0469, 0.4328, 0.4131], ["O", 0.3195, 0.7119, 0.8799], ["Zr", 0.487, 0.4718, 0.6499], ["O", 0.4245, 0.0884, 0.2405], ["O", 0.673, 0.6566, 0.9613], ["O", 0.3483, 0.0664, 0.4675], ["O", 0.0872, 0.5739, 0.5799], ["Zr", 0.5538, 0.5051, 0.985], ["O", 0.1017, 0.7301, 0.0862], ["O", 0.6965, 0.0515, 0.2199], ["O", 0.6742, 0.0744, 0.503], ["Si", 0.5589, 0.7902, 0.4064], ["O", 0.8874, 0.657, 0.1893], ["O", 0.5254, 0.9249, 0.3712], ["Si", 0.0981, 0.8508, 0.5907], ["O", 0.0116, 0.8514, 0.2494], ["O", 0.1119, 0.3376, 0.6921], ["Zr", 0.7959, 0.7657, 0.5393], ["O", 0.9104, 0.1117, 0.368], ["O", 0.464, 0.4878, 0.2968], ["O", 0.5457, 0.7891, 0.7929], ["O", 0.7234, 0.8654, 0.9042], ["O", 0.8852, 0.1146, 0.7283], ["O", 0.0831, 0.6524, 0.3249], ["Zr", 0.9521, 0.2728, 0.7585], ["O", 0.5857, 0.1456, 0.0228], ["O", 0.9772, 0.7669, 0.5992], ["O", 0.4272, 0.7344, 0.3877], ["O", 0.408, 0.9333, 0.6446], ["O", 0.6353, 0.3323, 0.6868], ["Zr", 0.127, 0.7653, 0.8966], ["Zr", 0.2136, 0.3618, 0.5224], ["Zr", 0.8725, 0.9726, 0.2508], ["Zr", 0.0413, 0.2124, 0.0565], ["O", 0.181, 0.3382, 0.9876], ["O", 0.8015, 0.07, 0.991], ["Si", 0.1059, 0.5582, 0.4325], ["Zr", 0.397, 0.7993, 0.0349], ["O", 0.4411, 0.6337, 0.0954], ["Zr", 0.3964, 0.1268, 0.0538], ["O", 0.6714, 0.7201, 0.3424], ["Zr", 0.5752, 0.1083, 0.3421], ["O", 0.1249, 0.2263, 0.4515], ["O", 0.3446, 0.2939, 0.4204], ["O", 0.0797, 0.1826, 0.8658], ["Si", 0.0155, 0.7148, 0.2086], ["O", 0.3035, 0.822, 0.2015], ["O", 0.6523, 0.0639, 0.7974], ["Zr", 0.961, 0.2839, 0.3543], ["O", 0.9985, 0.8884, 0.8861], ["O", 0.0358, 0.9778, 0.5829], ["O", 0.6191, 0.265, 0.2603], ["O", 0.4611, 0.9661, 0.9991], ["O", 0.8861, 0.2613, 0.5585], ["O", 0.034, 0.628, 0.8492], ["Zr", 0.7149, 0.7001, 0.1517], ["O", 0.6683, 0.519, 0.1519], ["O", 0.4007, 0.211, 0.8823], ["O", 0.1823, 0.8144, 0.7103], ["Zr", 0.8571, 0.9775, 0.841], ["Zr", 0.2548, 0.1866, 0.312], ["Si", 0.3628, 0.0704, 0.6166], ["O", 0.7849, 0.9236, 0.6589], ["O", 0.1058, 0.261, 0.2237], ["O", 0.789, 0.8642, 0.1361], ["O", 0.6059, 0.4685, 0.499], ["O", 0.2385, 0.8892, 0.9807], ["O", 0.8395, 0.9009, 0.4245], ["Zr", 0.7736, 0.4127, 0.5655]]}, "run_times": ["r²SCAN and HSE06 on the channel's crystal in our DFT code (8 atoms): 8 s on 16 vCPUs (Intel Xeon).", "melt, quench and vibrations of the glass with PET-MAD, 6 runs (105 atoms): 1,976 to 2,163 s each on 4 vCPUs (AMD EPYC).", "r²SCAN relaxation of the glass in our DFT code, 6 runs (105 atoms): 172 to 545 s each on 16 vCPUs (AMD EPYC, Intel Xeon).", "levels of the glass in our DFT code, once with HSE06 and twice with dielectric-dependent PBE0, 6 runs (105 atoms): 219 to 463 s each on 16 vCPUs (AMD EPYC, Intel Xeon).", "melt and quench of the insulator on the channel with PET-MAD, 10 runs (270 atoms): 1,200 to 1,370 s each on 16 vCPUs (AMD EPYC).", "r²SCAN relaxation of the stack in our DFT code, 10 runs (366 atoms): 164 to 608 s each on 16 vCPUs (AMD EPYC, Intel Xeon)."]}